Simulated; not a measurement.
{"formula": "ErFe6Ge6", "space_group": "P6/mmm", "property": "plasma frequency and Fermi velocity", "method": {"name": "r²SCAN", "program": "Our DFT code and BoltzTraP2 26.3.1", "known_error": "In our tests on 28 metals, its plasma frequencies missed the measured ones by 13% in the median and were mostly too high, most of all in the magnets Fe and FeSn, at 1.7 and 2.6 times the measured."}, "notes": ["BoltzTraP2 interpolated the bands from 259 irreducible k-points. The sums over the Fermi surface are at 300 K, without spin–orbit coupling. The plasma frequency is Drude's, unscreened. All electrons are taken to have one mean free path λ, which isn't calculated. Correlations that make electrons heavier are left out.", "These are the figures of the magnetic order that is given, and can change much with that order.", "The remaining notes are on the crystal's structure and ground state.", "Er is calculated as trivalent, with its 4f electrons held in the core, so their moment and levels are left out. Its PAW file is pslibrary's, regenerated with an added f projector that was set by agreement with VASP.", "r²SCAN can give a metal moments that are too large, or that the real one lacks, and can choose the wrong order."], "structure": {"cell": {"a": 5.111, "c": 8.145}, "sites": [["Er", "1a", 0, 0, 0], ["Fe", "6i", 0.5, 0, 0.25], ["Ge", "2c", "1/3", "2/3", 0], ["Ge", "2d", "1/3", "2/3", 0.5], ["Ge", "2e", 0, 0, 0.3454]], "relaxed_in": "r²SCAN", "starting_structure": "a calculated one from the Materials Project"}, "values": {"plasma_frequency_eV": 2.37, "rms_fermi_velocity_1e5_m_per_s": 2.75, "resistivity_times_mean_free_path_1e-16_ohm_m2": 25.5, "lowest_plasma_frequency_eV": 2.25, "highest_plasma_frequency_eV": 2.6, "resistivity_times_mean_free_path_along_best_axis_1e-16_ohm_m2": 23.1, "resistivity_times_mean_free_path_along_worst_axis_1e-16_ohm_m2": 26.9}, "ground_state": {"method": "r²SCAN", "program": "our DFT code", "energy_above_hull_meV_per_atom": 0, "magnetic_order_without_4f_moments": "antiferromagnetic"}, "notes_on_the_results": {"notes": ["The plasma frequency is 2.25 eV in the ab plane and 2.60 along c, with a root mean square of 2.37. On their own k-mesh, these sums have 0.40 states per eV and atom at the Fermi level.", "The resistivity times λ is 26.9 × 10⁻¹⁶ Ω m² in the ab plane and 23.1 along c, with a harmonic mean of 25.5."]}, "run_times": {"this_property": ["Our DFT code, r²SCAN single point with band energies, 5 runs (13 atoms, 600 k-points, spin-polarised): from 28 s (bands at 48 k-points) to 72 s (bands at 320 k-points) on 16 vCPUs (AMD EPYC), summing to 4.3 min.", "BoltzTraP2, band interpolation and Boltzmann transport, 3 runs (13 atoms, 10 bands): from 4 s (48 irreducible k-points) to 5 s (105 irreducible k-points) on 4 vCPUs (AMD EPYC), summing to 13 s.", "Together these used 70 vCPU-minutes."]}}